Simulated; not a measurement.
{"formula": "KS2O3", "space_group": "Cc", "property": "electric field gradients and quadrupole couplings", "method": {"name": "r²SCAN", "program": "dft", "known_error": "In our tests on 74 crystals, 83 quadrupole couplings of various elements lay typically 10% from the measured ones, and within 25% four times in five, though small ones can be far off."}, "notes": ["The gradients are for atoms at rest. Vzz is the tensor's principal value of largest size. A coupling is the size of eQVzz/h, for the isotope's tabulated quadrupole moment Q (Stone, IAEA, INDC(NDS)-0833, 2021). A site's number counts its element's sites in the structure's order.", "The remaining notes are on the crystal's structure and ground state.", "The gap in r²SCAN is typically 20 to 30% too narrow, by our tests."], "caution": "Some of these results are doubtful; see the notes after them.", "values": {"sites": {"K1": {"Vzz_1e21_V_per_m2": 1.99, "asymmetry": 0.63, "Vzz_axis": "at 81° to its shortest bond (to O)", "isotope": "39K", "quadrupole_coupling_size_MHz": 2.91, "highest_NQR_line_MHz": 1.55}, "K2": {"Vzz_1e21_V_per_m2": 0.93, "asymmetry": 0.34, "Vzz_axis": "towards a neighbouring O", "isotope": "39K", "quadrupole_coupling_size_MHz": 1.36, "highest_NQR_line_MHz": 0.693}, "K3": {"Vzz_1e21_V_per_m2": 1.51, "asymmetry": 0.56, "Vzz_axis": "at 88° to its shortest bond (to O)", "isotope": "39K", "quadrupole_coupling_size_MHz": 2.2, "highest_NQR_line_MHz": 1.16}, "K4": {"Vzz_1e21_V_per_m2": 1.63, "asymmetry": 0.07, "Vzz_axis": "at 76° to its shortest bond (to O)", "isotope": "39K", "quadrupole_coupling_size_MHz": 2.37, "highest_NQR_line_MHz": 1.19}, "S1": {"Vzz_1e21_V_per_m2": -25.9, "asymmetry": 0.67, "isotope": "33S", "quadrupole_coupling_size_MHz": 43.4, "highest_NQR_line_MHz": 23.3}, "S2": {"Vzz_1e21_V_per_m2": -26.2, "asymmetry": 0.63, "isotope": "33S", "quadrupole_coupling_size_MHz": 44.0, "highest_NQR_line_MHz": 23.4}, "S3": {"Vzz_1e21_V_per_m2": 2.09, "asymmetry": 0.32, "isotope": "33S", "quadrupole_coupling_size_MHz": 3.51, "highest_NQR_line_MHz": 1.79}, "S4": {"Vzz_1e21_V_per_m2": 1.42, "asymmetry": 0.93, "isotope": "33S", "quadrupole_coupling_size_MHz": 2.38, "highest_NQR_line_MHz": 1.35}, "S5": {"Vzz_1e21_V_per_m2": 0.96, "asymmetry": 0.65, "isotope": "33S", "quadrupole_coupling_size_MHz": 1.61, "highest_NQR_line_MHz": 0.858}, "S6": {"Vzz_1e21_V_per_m2": 1.7, "asymmetry": 0.51, "isotope": "33S", "quadrupole_coupling_size_MHz": 2.86, "highest_NQR_line_MHz": 1.49}, "S7": {"Vzz_1e21_V_per_m2": -27.0, "asymmetry": 0.58, "isotope": "33S", "quadrupole_coupling_size_MHz": 45.4, "highest_NQR_line_MHz": 23.9}, "S8": {"Vzz_1e21_V_per_m2": -26.3, "asymmetry": 0.64, "isotope": "33S", "quadrupole_coupling_size_MHz": 44.2, "highest_NQR_line_MHz": 23.6}, "O1": {"Vzz_1e21_V_per_m2": 12.3, "asymmetry": 0.32, "isotope": "17O", "quadrupole_coupling_size_MHz": 7.64, "highest_NQR_line_MHz": 2.25}, "O2": {"Vzz_1e21_V_per_m2": 12.3, "asymmetry": 0.31, "isotope": "17O", "quadrupole_coupling_size_MHz": 7.59, "highest_NQR_line_MHz": 2.23}, "O3": {"Vzz_1e21_V_per_m2": 12.7, "asymmetry": 0.25, "isotope": "17O", "quadrupole_coupling_size_MHz": 7.86, "highest_NQR_line_MHz": 2.33}, "O4": {"Vzz_1e21_V_per_m2": 12.2, "asymmetry": 0.29, "isotope": "17O", "quadrupole_coupling_size_MHz": 7.54, "highest_NQR_line_MHz": 2.22}, "O5": {"Vzz_1e21_V_per_m2": 12.2, "asymmetry": 0.35, "isotope": "17O", "quadrupole_coupling_size_MHz": 7.57, "highest_NQR_line_MHz": 2.22}, "O6": {"Vzz_1e21_V_per_m2": 12.7, "asymmetry": 0.22, "isotope": "17O", "quadrupole_coupling_size_MHz": 7.86, "highest_NQR_line_MHz": 2.34}, "O7": {"Vzz_1e21_V_per_m2": 12.4, "asymmetry": 0.22, "isotope": "17O", "quadrupole_coupling_size_MHz": 7.67, "highest_NQR_line_MHz": 2.28}, "O8": {"Vzz_1e21_V_per_m2": 12.4, "asymmetry": 0.23, "isotope": "17O", "quadrupole_coupling_size_MHz": 7.69, "highest_NQR_line_MHz": 2.28}, "O9": {"Vzz_1e21_V_per_m2": 12.4, "asymmetry": 0.31, "isotope": "17O", "quadrupole_coupling_size_MHz": 7.68, "highest_NQR_line_MHz": 2.26}, "O10": {"Vzz_1e21_V_per_m2": 12.8, "asymmetry": 0.23, "isotope": "17O", "quadrupole_coupling_size_MHz": 7.92, "highest_NQR_line_MHz": 2.35}, "O11": {"Vzz_1e21_V_per_m2": 12.2, "asymmetry": 0.29, "isotope": "17O", "quadrupole_coupling_size_MHz": 7.57, "highest_NQR_line_MHz": 2.24}, "O12": {"Vzz_1e21_V_per_m2": 12.4, "asymmetry": 0.27, "isotope": "17O", "quadrupole_coupling_size_MHz": 7.67, "highest_NQR_line_MHz": 2.27}}}, "structure": {"cell": {"a": 22.225, "b": 8.005, "c": 10.137, "beta": 102.48}, "sites": [["K", "4a", 0, 0.0725, 0], ["K", "4a", 0.1551, 0.4118, 0.0613], ["K", "4a", 0.2053, 0.1151, 0.6763], ["K", "4a", 0.2918, 0.3453, 0.3906], ["S", "4a", 0.0099, 0.4468, 0.1759], ["S", "4a", 0.0319, 0.3104, 0.3458], ["S", "4a", 0.0551, 0.3165, 0.7326], ["S", "4a", 0.1188, 0.1941, 0.3451], ["S", "4a", 0.2727, 0.1699, 0.0069], ["S", "4a", 0.3639, 0.3707, 0.7187], ["S", "4a", 0.3688, 0.2108, 0.023], ["S", "4a", 0.3783, 0.1429, 0.8372], ["O", "4a", 0.0136, 0.1993, 0.6497], ["O", "4a", 0.0585, 0.3012, 0.877], ["O", "4a", 0.1153, 0.3315, 0.6979], ["O", "4a", 0.1162, 0.058, 0.4388], ["O", "4a", 0.1179, 0.1438, 0.2062], ["O", "4a", 0.1674, 0.3167, 0.3959], ["O", "4a", 0.2405, 0.299, 0.9168], ["O", "4a", 0.2595, 0.0012, 0.9537], ["O", "4a", 0.2656, 0.1891, 0.1463], ["O", "4a", 0.2972, 0.3908, 0.6711], ["O", "4a", 0.3917, 0.5041, 0.8089], ["O", "4a", 0.395, 0.3293, 0.6102]], "relaxed_in": "r²SCAN", "starting_structure": "a measured one from the Crystallography Open Database"}, "ground_state": {"method": "r²SCAN", "program": "dft", "energy_above_hull_meV_per_atom": 39, "magnetic_order": "none"}, "notes_on_the_results": {"notes": ["Where the asymmetry is near 1, Vzz's sign and axis say little."]}, "run_times": {"this_property": ["r²SCAN single point with electric field gradients (48 atoms, 50 k-points): 30 s on 16 vCPUs (AMD EPYC)."]}}